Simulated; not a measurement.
{"formula": "TlBa2YCu2O7", "space_group": "P4/mmm", "property": "electric field gradients and quadrupole couplings", "method": {"name": "r²SCAN+U (U = 3 eV on Cu)", "program": "dft", "known_error": "In our tests on 74 crystals, none a known magnet or with a U, 83 quadrupole couplings lay typically 10% from the measured ones, but small ones can be far off, and in four salts with nearly degenerate d orbitals Fe's Mössbauer splittings were mostly 1.6 to 3 times too large."}, "notes": ["The gradients are for atoms at rest. Vzz is the tensor's principal value of largest size. A coupling is the size of eQVzz/h, for the isotope's tabulated quadrupole moment Q (Stone, IAEA, INDC(NDS)-0833, 2021). A site's number counts its element's sites in the structure's order.", "Spin–orbit coupling is left out, which can move the gradients at and beside Tl. In our tests it moved some heavy elements' by next to nothing, and Bi's in Bi₂Se₃ by over half.", "We haven't compared a gradient at Tl with measurement, so the known error doesn't cover it.", "The gradients are those of the magnetic state, whose order, uneven filling of the orbitals or slight distortion can give a site a gradient or an asymmetry that the structure's symmetry forbids. Where it makes a site's atoms differ, the largest is given. An NQR line leaves out the hyperfine field of that order, which would split it.", "The remaining notes are on the crystal's structure and ground state.", "In our tests on ten oxides and oxychlorides of divalent Cu, the gap in r²SCAN with a U missed measured ones by 0.4 eV on average, and was from 1.0 too narrow to 0.4 too wide.", "r²SCAN+U can choose the wrong magnetic order, or give one to a crystal that really has none.", "Where Cu is beyond divalent, the gap and the moments can be false: r²SCAN with a U gave both to LaCuO₃, whose films are paramagnetic metals (Wang et al., arXiv:2504.07369, 2025)."], "caution": "The crystal's structure or ground state is in some doubt; see the notes after the results.", "structure": {"cell": {"a": 3.851, "c": 12.558}, "sites": [["Tl", "1a", 0, 0, 0], ["Ba", "2h", 0.5, 0.5, 0.2073], ["Y", "1d", 0.5, 0.5, 0.5], ["Cu", "2g", 0, 0, 0.3718], ["O", "1c", 0.5, 0.5, 0], ["O", "2g", 0, 0, 0.1651], ["O", "4i", 0, 0.5, 0.3865]], "relaxed_in": "r²SCAN+U (U = 3 eV on Cu)", "starting_structure": "a calculated one from the Materials Project"}, "values": {"sites": {"Tl": {"Vzz_1e21_V_per_m2": -55.8, "asymmetry": 0.0}, "Ba": {"Vzz_1e21_V_per_m2": -6.47, "asymmetry": 0.0, "isotope": "137Ba", "quadrupole_coupling_size_MHz": 36.9, "highest_NQR_line_MHz": 18.5}, "Y": {"Vzz_1e21_V_per_m2": -2.02, "asymmetry": 0.0}, "Cu": {"Vzz_1e21_V_per_m2": -6.21, "asymmetry": 0.0, "Vzz_axis": "along c", "isotope": "63Cu", "quadrupole_coupling_size_MHz": 33.0, "highest_NQR_line_MHz": 16.5}, "O1": {"Vzz_1e21_V_per_m2": -8.62, "asymmetry": 0.0, "isotope": "17O", "quadrupole_coupling_size_MHz": 5.34, "highest_NQR_line_MHz": 1.6}, "O2": {"Vzz_1e21_V_per_m2": 14.3, "asymmetry": 0.0, "isotope": "17O", "quadrupole_coupling_size_MHz": 8.85, "highest_NQR_line_MHz": 2.66}, "O3": {"Vzz_1e21_V_per_m2": 10.3, "asymmetry": 0.31, "isotope": "17O", "quadrupole_coupling_size_MHz": 6.38, "highest_NQR_line_MHz": 1.88}}}, "ground_state": {"method": "r²SCAN+U", "program": "dft", "energy_above_hull_meV_per_atom": 0, "magnetic_order": "antiferromagnetic"}, "notes_on_the_results": {"notes": ["By Löwdin's projections, Cu's d orbitals hold 9.33 electrons, and dxy + dx²−y² − (dxz + dyz)/2 − dz² is −0.53, with z along the axis of Vzz. These counts move charge from anions to cations, so they compare only between sites with like neighbours, and to about 0.03 electron. A positive imbalance makes Vzz more positive, but uneven p orbitals, which aren't counted, often outweigh it.", "The remaining notes are on the crystal's structure and ground state.", "The electrons with a U may settle in several states, and this is the lowest that a search found in this cell."]}, "run_times": {"this_property": ["r²SCAN+U single point with electric field gradients (26 atoms, 100 k-points, spin-polarised): 17 s on 16 vCPUs (AMD EPYC).", "r²SCAN+U single point (26 atoms, 100 k-points, spin-polarised): 25 s on 16 vCPUs (AMD EPYC).", "Together these used 11 vCPU-minutes."]}}